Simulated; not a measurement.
{"formula": "Zr2CoGe", "space_group": "P2_1/m", "property": "magnetic moments under pressure", "method": {"name": "r²SCAN, from cells of slightly less and more volume with the shape and atoms relaxed, at 0 K", "program": "dft", "known_error": "In our tests of r²SCAN on three strongly magnetic metals, the net moment's fall with pressure was within 12% of the measured one in two of them, but three times too small in YFe₂, and in 29 crystals whose d ln m/d ln V was 1 or more, another meta-GGA found no magnetic order in half, and typically differed by a factor of two in the rest."}, "notes": ["The remaining notes are on the crystal's structure and ground state.", "r²SCAN puts the magnetic metals Cr, Fe and Co too low in energy beside many of their compounds, so one that has been made can seem unstable, most of all where that element is among its competing phases.", "r²SCAN can give a metal moments that are too large, or that the real one lacks, and can choose the wrong order."], "structure": {"cell": {"a": 5.414, "b": 3.79, "c": 7.466, "beta": 110.82}, "sites": [["Zr", "2e", 0.2064, 0.25, 0.4413], ["Zr", "2e", 0.221, 0.25, 0.9119], ["Co", "2e", 0.659, 0.25, 0.289], ["Ge", "2e", 0.6609, 0.25, 0.7899]], "relaxed_in": "r²SCAN", "starting_structure": "a calculated one from the Alexandria database"}, "values": {"log_moment_slope_with_log_volume": 4.02, "hydrostatic_bulk_modulus_GPa": 130}, "ground_state": {"method": "r²SCAN", "program": "dft", "energy_above_hull_meV_per_atom": 63, "magnetic_order": "antiferromagnetic"}, "notes_on_the_results": {"notes": ["With 2% less and more volume (steps of 0.02 in ln V), and the shape and atoms relaxed, in the same magnetic order, the pressure changes by +2.71 and −2.49 GPa, which is a bulk modulus of 130 GPa. Each 1% of volume changes a by 0.28%, b by 0.28% and c by 0.45%, and the angles too.", "The integral of the spin density's size, which is 0.39 μB per atom, changes by −8.27% when squeezed and by +7.80% when stretched, so d ln m/d ln V is 4.02."]}, "run_times": {"this_property": ["r²SCAN relaxation in a fixed cell, 9 runs (16 atoms, 336 k-points, spin-polarised): from 1.8 min (3 steps) to 3.0 min (4 steps) on 16 vCPUs (AMD EPYC), summing to 20 min."]}}